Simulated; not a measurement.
{"molecule": "BMe2(iPr)", "what": "The cross section and rate for the ionisation of isopropyldimethylborane by electrons, with its polarisability, in the gas", "formula": "C5H13B", "ligands": {"Me": "methyl", "iPr": "isopropyl"}, "about": "Each species is calculated as one molecule in vacuum, in its lowest form found. Molecules are chosen to fill series, and some have never been made.", "series": ["The ions of MMe2(iPr), in the gas", "The ions of B(iPr)X2, in the gas", "The ions of BMe2X, in the gas", "The ions of BMe₃₋ₙ(iPr)ₙ, in the gas"], "method": {"structure": "The lowest form found of the neutral, a singlet, from starts that the learned potential OrbMol-v2 proposed. It was relaxed in ωB97X-D3(BJ), in PySCF.", "cross_section": "The binary-encounter-Bethe (BEB) model of Kim and Rudd (Phys. Rev. A 50, 3954), a formula with no fitted constant, on the binding and kinetic energies of Hartree–Fock orbitals from PySCF 2.15.1. Those are in def2-TZVP. The level with the largest share (100%) of the orbital that ωB97X-D3(BJ)'s ion lacks is moved to ωB97M-V's vertical ionisation energy, as is any that lies above that, and the others keep Hartree–Fock's energies, which are often too deep. The rates depend strongly on those levels, so they're rougher than the peak. It's the total over all the ions that a collision gives, but leaves out excitation followed by autoionisation. Orbitals of like energies are listed together.", "on_G₀W₀'s_levels": "The same sum, on ωB97X-D3(BJ)'s orbitals in that basis, with their binding energies from PySCF's G₀W₀ (density-fitted, by analytic continuation), and with no level moved. Each estimates a band of the photoelectron spectrum, without spin–orbit coupling, though beyond about 20 eV a real band often breaks up into satellites. Levels that DFT puts deeper than 40 eV only keep DFT's energies, and are marked so. A level's make-up is Löwdin's, in the free atoms' orbitals.", "dipole_and_polarisability": "ωB97M-V without its VV10 term, in PySCF, with all electrons in x2c-TZVPPall and diffuse functions. The polarisability is the electronic part alone, from the dipole in small static fields."}, "checks_against_measurements": ["On 13 measured peak cross sections of main-group molecules (etchants, CO2 and halides of Si, Ga, Ge and Sn), BEB on Hartree–Fock's levels is off by a mean of 1.54 Å² (20.6%), and it misses the limits that were set beforehand (20% in values, 50% in their differences, and 85% of those with the right sign). Its mean signed error is -9.8%, and its largest is 3.71 Å². Its differences between related molecules are 38% off, and 10 of the 11 that are clearly not zero have the right sign. On those 13, BEB on G₀W₀'s levels is off by 22.7%, and misses the limits too. On 7 more (alcohols, oxides of nitrogen and C2H2), which are too few to judge, the two are off by 12.5% and 20.6%, or 16.1% and 19.5% with a rough value for SiMe4.", "The rates, and the cross sections away from the peak, aren't checked.", "On 240 measured photoelectron bands up to 20 eV, of 50 small closed-shell molecules with no metal (matched in order), G₀W₀ is off by a mean of 0.24 eV (1.6%) and at most 1.0 eV, which passes the limit of 3% that was set beforehand. On 58 measured first bands of closed shells, many with heavy atoms, G₀W₀ is off by a mean of 0.15 eV (1.3%) and at most 0.5 eV, which passes the limit of 3% that was set beforehand. Radicals' aren't checked.", "On 16 measured polarisabilities (of hydrides, halides, three metallocenes and OsO4), ωB97M-V is off by a mean of 0.31 Å³ (3.6%), which passes the limit of 6% that was set beforehand, as do its trends. It had no case like this one, so this counts as unchecked."], "vertical_ionisation_energy_eV": {"ωB97M-V": 9.95, "PBE0-D3(BJ)": 9.68, "r²SCAN-D4": 9.47, "B2GP-PLYP-D3(BJ)": 9.93, "CCSD(T)": 10.1}, "Hartree–Fock_orbitals_[binding_eV,kinetic_eV,electrons]": [[11.1, 34.0, 2, "moved to the ionisation energy"], [11.7, 33.6, 2], [12.7, 31.5, 2], [13.0, 31.0, 2], [14.1, 27.1, 4], [14.4, 26.9, 4], [14.8, 26.1, 2], [15.3, 25.1, 2], [15.8, 26.0, 2], [16.4, 25.7, 2], [17.3, 26.0, 2], [21.6, 33.8, 2], [25.0, 34.2, 4], [25.9, 32.9, 2], [28.6, 33.8, 2], [206.2, 296.6, 2], [304.8, 435.9, 10]], "BEB_cross_section_Å²": {"10 eV": 0.00602, "12 eV": 0.291, "15 eV": 1.42, "20 eV": 5.09, "30 eV": 10.5, "50 eV": 15.0, "70 eV": 15.9, "100 eV": 15.5, "200 eV": 12.2, "500 eV": 7.09, "1000 eV": 4.28}, "its_peak": {"eV": 74, "Å²": 16.0}, "BEB_rate_coefficient_for_Maxwellian_electrons_m³_per_s": {"kT = 2 eV": {"value": 2.4e-16, "with_the_methods'_highest_and_lowest_ionisation_energies": [2.3e-16, 2.8e-16]}, "kT = 3 eV": {"value": 2.3e-15, "with_the_methods'_highest_and_lowest_ionisation_energies": [2.2e-15, 2.5e-15]}, "kT = 5 eV": {"value": 1.8e-14, "with_the_methods'_highest_and_lowest_ionisation_energies": [1.7e-14, 1.8e-14]}, "kT = 10 eV": {"value": 1e-13, "with_the_methods'_highest_and_lowest_ionisation_energies": [1e-13, 1e-13]}}, "on_G₀W₀'s_levels": {"G₀W₀_levels_[binding_eV,kinetic_eV,electrons,make-up]": [[10.3, 34.6, 2, "59% C 2p, 21% H 1s"], [11.0, 34.4, 2, "65% C 2p"], [12.2, 31.8, 4, "64% C 2p, 32% H 1s"], [13.4, 28.0, 4, "58% C 2p, 38% H 1s"], [13.7, 27.6, 4, "60% C 2p, 36% H 1s"], [14.0, 26.9, 2, "62% C 2p, 32% H 1s"], [14.5, 25.2, 2, "62% C 2p, 29% H 1s"], [14.8, 26.6, 2, "60% C 2p, 25% H 1s"], [15.3, 26.3, 2, "67% C 2p, 25% H 1s"], [16.0, 26.0, 2, "66% C 2p, 21% H 1s"], [19.3, 34.6, 2, "33% C 2s, 30% H 1s"], [22.1, 35.0, 4, "49% C 2s, 34% H 1s"], [22.8, 33.7, 2, "49% C 2s, 32% H 1s"], [24.7, 34.5, 2, "60% C 2s, 22% H 1s"], [185.9, 296.1, 2, "99% B 1s", "DFT's"], [278.9, 435.5, 10, "99% C 1s", "DFT's"]], "BEB_cross_section_Å²": {"12 eV": 0.303, "15 eV": 1.93, "20 eV": 6.13, "30 eV": 12.1, "50 eV": 16.8, "70 eV": 17.6, "100 eV": 17.0, "200 eV": 13.2, "500 eV": 7.66, "1000 eV": 4.61}, "its_peak": {"eV": 71, "Å²": 17.6}, "BEB_rate_coefficient_for_Maxwellian_electrons_m³_per_s": {"kT = 2 eV": 2.9e-16, "kT = 3 eV": 2.8e-15, "kT = 5 eV": 2.1e-14, "kT = 10 eV": 1.2e-13}, "agreement": "Its first level, at 10.31 eV, is 4% above ωB97M-V's vertical ionisation energy. Its peak is 10% above that on Hartree–Fock's levels, and its rate at kT = 3 eV is 22% above theirs."}, "in_ωB97M-V": {"dipole_moment_D": 0.09, "mean_polarisability_Å³": 11.6}, "atoms_in_ωB97X-D3(BJ)_Å": "B 0.000 0.000 0.000; C -0.162 -1.004 1.203; H -0.248 -2.019 0.766; H -1.052 -0.843 1.831; H 0.734 -1.041 1.844; C 1.336 0.022 -0.837; H 1.120 -0.299 -1.873; H 1.725 1.051 -0.933; H 2.139 -0.619 -0.443; C -1.045 2.156 0.673; C -1.178 1.002 -0.346; C -1.200 1.543 -1.779; H -0.092 2.696 0.539; H -1.858 2.890 0.545; H -1.081 1.795 1.713; H -2.140 0.498 -0.139; H -0.275 2.096 -2.013; H -2.043 2.237 -1.936; H -1.295 0.733 -2.521", "run_times": ["ωB97X-D3(BJ) relaxations of a neutral species, with its vibrations, and its single points in four functionals and with spin–orbit coupling, and its ions at that structure, its Hartree–Fock orbitals and its dipole in small fields, in PySCF (19 atoms): 368 s on 8 vCPUs (AMD EPYC).", "ωB97X-D3(BJ) single points of a neutral and its cation, with the neutral's Hartree–Fock orbitals and G0W0 levels, in PySCF (19 atoms): 75 s on 4 vCPUs (AMD EPYC)."]}